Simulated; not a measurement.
{"material": "amorphous SiO₂/largely crystalline HfO₂ with an oxide layer of 50% Ge and 50% Lu, at 10.9×10¹⁴ cations/cm²", "family": "thinner and thicker dipole layers between amorphous silica and largely crystalline hafnia", "design": {"dopant": "Ge", "codopant": "Lu", "share": 50, "cations": 12}, "added_cations_1e14_per_cm2": {"Ge": 5.44, "Lu": 5.44}, "method": "Learned potentials made this structure. NEP89 quenched the two films, and PET-MAD relaxed them, and then, with every mass set to 25 u, melted the middle of the stack at 5000 K, held it at 3200 K for 4.5 ps, cooled it to 1400 K in 9 ps and then to 100 K, and relaxed it. r²SCAN at 500 eV (PAW, Γ point, dipole correction) then relaxed it for up to 12 steps, towards 0.12 eV/Å. Atoms tagged 0 stayed where the potentials put them, and those tagged 2 moved as one body. The undoped stacks' and crystalline oxides' values were calculated beforehand in the DFT code, with the same PAW files. A threshold shift is the vacuum step of a blank, which is the same stack with a layer of HfO₂, less this stack's. The blank's layer has as many cations as this one. What HSE06 adds to the blank is taken from a blank with eight. No cell was tested for whether bonds still join the silica to the hafnia.", "check_against_measurements": "At this dose the method failed its check. With La, Al and Y, mean shifts from the blank were 0.37 V off, where predicting no shift gives 0.29, though the three came out in the measured order. From the stack with no layer, which wasn't the check's zero, they were 0.20 V off. The measured values were interpolated or scaled from other doses, and the other elements and quantities are unchecked at this one. No measured shift was compared for Ge. No measured shift was compared for Lu.", "limits": "There is no silicon channel, gate metal or fixed charge, and the layer was put at the interface by hand. The potentials have no explicit long-range electrostatics. PET-MAD's energies favour large dipoles more than r²SCAN's do, so it probably exaggerates differences between layers. The slab's free faces can set its gap. The melt's height is fixed by an assumed volume for each oxide, which the added thickness mostly repeats.", "note": "This is one small glass. Its step scatters from glass to glass by 0.6 to 1.2 V, depending on the layer, so only the mean of many is a prediction. A state's shares are as the DFT code divides it among the atoms, and another division would give other shares.", "zero_of_the_shifts": "The blank only adds HfO₂ to HfO₂, which should shift nothing, yet its vacuum step lies 0.41 ± 0.05 V from that of the stack with no layer, for an unknown cause. So the zero of these shifts is unsure by about that much, and those from the blank were mostly more negative than the measured ones. This layer's mean shift is negative from the blank and positive from the stack with no layer, so the calculation doesn't show which way it moves a threshold.", "threshold_shift_of_all_cells_V": {"mean": -0.181, "standard_error": 0.082, "cells": 127, "mean_from_the_stack_with_no_layer": 0.219}, "r2SCAN": {"vacuum_step_hafnia_less_silica_eV": -0.615, "slab_gap_eV": 4.147, "highest_filled_state_shares": {"Si": 0.0, "O": 0.94, "Hf": 0.04, "Lu": 0.01, "Ge": 0.0}, "lowest_empty_state_shares": {"Si": 0.15, "O": 0.64, "Hf": 0.03, "Lu": 0.04, "Ge": 0.14}, "threshold_shift_V": -1.356, "largest_force_left_eV_per_angstrom": 0.072, "dopants": {"Ge": {"effective_coordination_number": 3.92, "oxygen_bond_angstrom": 1.76, "share_of_its_oxygens_on_Si": 0.19, "share_of_its_oxygens_on_Hf": 0.43}, "Lu": {"effective_coordination_number": 5.19, "oxygen_bond_angstrom": 2.192, "share_of_its_oxygens_on_Si": 0.21, "share_of_its_oxygens_on_Hf": 0.66}}, "Si_O_Si_bridges": 43, "oxygens_on_one_Si": 10, "O_O_bonds": 0}, "structure_from_the_learned_potentials": {"cell_angstrom": [10.5, 10.5, 30.0], "elements": "Si O Si O O Si Si O Si O O O O Si O Si O O O O Si O Si O O Si Si Si O O O O Si O O Si O O O Si O O O Si O Si O O O O O O O Si Si O O O O O O O Si Si Si O Si O O Si O O O Hf O O O Hf Hf O Hf O O O O O O O O O O Hf O O O Hf O O O Hf O O O O O Hf O O O Hf O Hf O Hf Hf O Hf O O O O O Hf Hf O Hf Hf O O O Hf O Hf Hf O O Hf O O O Hf O Hf Hf O Lu Lu O O O O Ge O Lu Ge O Ge O O O O Lu Ge Ge O O O O O O O Lu Lu O Ge O O", "tags": "000011000110111111111010000111101010110101001101010011001110000000001100122111212212122122211111112122112221221221221211122211112212211221222111111111111111111111111111111111111", "positions_angstrom": [[4.75, 7.036, 8.513], [2.42, 5.132, 5.767], [0.911, 1.338, 6.032], [9.968, 1.146, 5.263], [2.513, 7.886, 16.943], [7.186, 5.506, 9.216], [4.015, 5.354, 6.145], [6.361, 6.863, 8.723], [9.177, 10.267, 5.696], [7.986, 9.034, 10.129], [4.632, 0.302, 9.237], [8.077, 5.046, 7.866], [10.499, 4.96, 12.761], [1.879, 10.37, 10.561], [6.247, 4.422, 10.05], [2.319, 4.198, 15.734], [3.063, 4.161, 9.977], [9.376, 7.628, 12.239], [1.566, 9.24, 9.401], [4.414, 7.976, 9.871], [1.775, 4.79, 9.23], [4.184, 5.686, 7.754], [4.578, 9.561, 10.318], [8.884, 2.545, 7.978], [4.571, 6.675, 5.357], [6.017, 2.934, 6.12], [1.333, 4.062, 6.361], [7.311, 10.356, 10.758], [1.67, 7.093, 11.693], [5.143, 4.937, 12.536], [3.239, 9.739, 11.309], [9.097, 10.41, 7.336], [0.487, 3.802, 11.742], [2.568, 8.235, 5.376], [2.346, 1.42, 10.22], [8.727, 3.839, 7.005], [0.654, 0.015, 11.663], [7.032, 1.045, 9.653], [7.56, 3.459, 5.915], [4.611, 5.313, 14.022], [10.188, 4.301, 6.367], [6.914, 3.005, 12.346], [1.618, 2.688, 5.526], [0.97, 7.788, 8.729], [1.834, 6.398, 8.889], [9.849, 0.979, 11.374], [4.386, 8.223, 7.453], [8.372, 0.444, 11.893], [6.209, 0.022, 7.372], [9.786, 0.85, 9.769], [0.701, 8.116, 7.194], [10.209, 9.089, 5.176], [0.503, 4.392, 10.2], [3.013, 2.8, 10.884], [6.171, 10.5, 5.742], [0.667, 1.459, 7.632], [10.055, 7.498, 9.369], [4.574, 2.655, 11.27], [5.862, 9.83, 11.311], [5.818, 1.536, 5.28], [7.659, 10.104, 5.166], [1.819, 3.884, 7.882], [4.148, 8.184, 5.83], [5.887, 1.155, 8.482], [1.2, 8.951, 5.89], [4.926, 4.071, 5.727], [9.696, 1.158, 8.222], [5.078, 9.391, 5.241], [8.893, 6.691, 15.779], [5.786, 3.774, 11.537], [1.77, 10.483, 5.902], [5.759, 2.565, 7.691], [4.202, 9.352, 18.981], [4.35, 2.516, 24.41], [0.35, 9.519, 22.821], [4.3, 4.124, 20.516], [7.331, 2.438, 19.456], [2.663, 7.772, 19.375], [7.016, 7.765, 23.307], [4.412, 0.859, 20.668], [4.353, 6.014, 24.409], [3.207, 0.766, 24.832], [1.616, 0.792, 21.182], [5.649, 7.764, 24.779], [8.423, 9.469, 17.317], [0.352, 6.018, 22.821], [5.601, 9.518, 22.823], [9.667, 1.018, 20.455], [0.398, 4.265, 24.776], [8.126, 2.515, 23.018], [8.129, 6.016, 23.016], [7.645, 5.197, 16.209], [3.94, 7.86, 20.939], [6.658, 9.272, 19.035], [1.537, 4.278, 21.253], [3.038, 4.322, 18.998], [1.774, 2.695, 19.111], [1.692, 5.887, 19.25], [8.457, 4.266, 24.829], [0.242, 5.83, 20.68], [5.598, 2.517, 22.823], [3.209, 7.766, 24.831], [4.452, 2.523, 18.495], [1.166, 7.745, 21.033], [0.347, 2.514, 22.818], [9.602, 2.514, 24.406], [3.206, 4.266, 24.834], [6.804, 4.381, 21.047], [5.648, 4.265, 24.779], [9.605, 9.515, 24.41], [6.876, 0.568, 21.092], [9.602, 6.014, 24.406], [0.4, 0.767, 24.778], [8.443, 7.774, 18.62], [1.765, 4.266, 23.305], [2.879, 9.517, 23.019], [0.287, 7.086, 16.157], [5.601, 6.015, 22.822], [5.444, 8.496, 16.512], [9.037, 9.191, 19.972], [9.692, 3.974, 20.261], [8.459, 0.768, 24.834], [4.352, 9.516, 24.408], [7.015, 0.766, 23.308], [10.282, 7.436, 18.041], [0.3, 9.715, 20.71], [5.419, 9.408, 20.76], [1.554, 2.807, 15.864], [2.876, 2.517, 23.02], [2.88, 6.015, 23.019], [5.62, 2.494, 20.628], [5.649, 0.767, 24.78], [1.765, 0.765, 23.304], [8.055, 0.493, 19.263], [9.113, 4.398, 17.552], [8.127, 9.516, 23.025], [1.767, 7.766, 23.305], [5.79, 2.234, 15.458], [8.458, 7.763, 24.833], [0.4, 7.767, 24.777], [7.015, 4.266, 23.305], [8.9, 6.306, 20.044], [7.984, 4.465, 19.244], [0.499, 2.535, 20.704], [8.426, 3.745, 15.073], [10.019, 2.925, 16.333], [2.818, 8.175, 13.131], [2.785, 9.629, 14.554], [1.589, 9.555, 19.192], [1.103, 5.305, 15.883], [0.886, 7.487, 14.168], [5.415, 9.71, 17.693], [9.121, 1.04, 15.172], [5.358, 6.128, 20.691], [8.855, 7.6, 10.584], [8.113, 6.047, 10.422], [2.4, 9.569, 16.203], [3.394, 0.206, 17.065], [5.767, 5.388, 15.224], [4.163, 6.341, 18.769], [0.542, 9.51, 16.232], [7.438, 2.161, 14.166], [0.321, 6.707, 12.687], [5.663, 2.436, 17.169], [4.024, 6.825, 14.168], [9.99, 2.5, 11.894], [6.283, 0.786, 17.689], [3.344, 4.362, 14.458], [7.162, 6.222, 18.146], [9.586, 1.268, 17.763], [3.324, 4.595, 16.988], [2.941, 0.811, 19.128], [4.408, 6.676, 16.622], [6.535, 3.916, 17.546], [9.564, 10.487, 16.509], [1.968, 3.202, 12.074], [6.632, 7.808, 21.21]]}, "structure_after_r2SCAN": {"cell_angstrom": [10.5, 10.5, 30.0], "elements": "Si O Si O O Si Si O Si O O O O Si O Si O O O O Si O Si O O Si Si Si O O O O Si O O Si O O O Si O O O Si O Si O O O O O O O Si Si O O O O O O O Si Si Si O Si O O Si O O O Hf O O O Hf Hf O Hf O O O O O O O O O O Hf O O O Hf O O O Hf O O O O O Hf O O O Hf O Hf O Hf Hf O Hf O O O O O Hf Hf O Hf Hf O O O Hf O Hf Hf O O Hf O O O Hf O Hf Hf O Lu Lu O O O O Ge O Lu Ge O Ge O O O O Lu Ge Ge O O O O O O O Lu Lu O Ge O O", "tags": "000011000110111111111010000111101010110101001101010011001110000000001100122111212212122122211111112122112221221221221211122211112212211221222111111111111111111111111111111111111", "positions_angstrom": [[4.75, 7.036, 8.513], [2.42, 5.132, 5.767], [0.911, 1.338, 6.032], [9.968, 1.146, 5.263], [2.949, 7.894, 16.611], [7.197, 5.509, 9.181], [4.015, 5.354, 6.145], [6.361, 6.863, 8.723], [9.177, 10.267, 5.696], [8.024, 9.034, 10.122], [4.628, 0.313, 9.208], [8.077, 5.046, 7.866], [10.587, 4.975, 12.71], [1.895, 10.388, 10.519], [6.286, 4.336, 9.854], [2.727, 4.143, 15.439], [3.083, 4.185, 9.957], [9.483, 7.626, 12.182], [1.55, 9.245, 9.38], [4.416, 7.976, 9.871], [1.787, 4.805, 9.219], [4.184, 5.686, 7.754], [4.6, 9.576, 10.278], [8.884, 2.545, 7.978], [4.571, 6.675, 5.357], [6.017, 2.934, 6.12], [1.333, 4.062, 6.361], [7.336, 10.351, 10.736], [1.746, 7.008, 11.456], [5.382, 4.986, 12.238], [3.259, 9.76, 11.234], [9.097, 10.41, 7.336], [0.528, 3.789, 11.71], [2.568, 8.235, 5.376], [2.356, 1.432, 10.163], [8.727, 3.839, 7.005], [0.688, 0.016, 11.634], [7.048, 1.03, 9.63], [7.56, 3.459, 5.915], [4.938, 5.276, 13.764], [10.188, 4.301, 6.367], [7.029, 2.92, 12.073], [1.618, 2.688, 5.526], [0.97, 7.788, 8.729], [1.836, 6.396, 8.823], [9.885, 0.966, 11.368], [4.386, 8.223, 7.453], [8.395, 0.436, 11.886], [6.209, 0.022, 7.372], [9.786, 0.85, 9.767], [0.701, 8.116, 7.194], [10.209, 9.089, 5.176], [0.516, 4.37, 10.167], [3.046, 2.8, 10.834], [6.171, 10.5, 5.742], [0.667, 1.459, 7.632], [10.039, 7.454, 9.318], [4.616, 2.633, 11.157], [5.883, 9.82, 11.27], [5.818, 1.536, 5.28], [7.659, 10.104, 5.166], [1.819, 3.884, 7.882], [4.148, 8.184, 5.83], [5.887, 1.155, 8.482], [1.2, 8.951, 5.89], [4.926, 4.071, 5.727], [9.696, 1.158, 8.222], [5.078, 9.391, 5.241], [9.356, 6.626, 15.392], [5.88, 3.709, 11.338], [1.77, 10.483, 5.902], [5.759, 2.565, 7.691], [4.655, 9.365, 18.56], [4.822, 2.551, 23.971], [0.822, 9.555, 22.383], [4.761, 4.14, 20.146], [7.792, 2.464, 19.053], [3.102, 7.805, 18.98], [7.488, 7.801, 22.868], [4.877, 0.864, 20.272], [4.825, 6.05, 23.97], [3.679, 0.802, 24.393], [2.081, 0.827, 20.743], [6.121, 7.8, 24.341], [8.829, 9.363, 16.846], [0.824, 6.053, 22.382], [6.072, 9.554, 22.384], [10.138, 1.061, 20.012], [0.869, 4.301, 24.338], [8.598, 2.551, 22.579], [8.6, 6.052, 22.578], [8.064, 5.182, 15.819], [4.396, 7.899, 20.54], [7.103, 9.298, 18.616], [2.026, 4.326, 20.782], [3.438, 4.35, 18.689], [2.206, 2.705, 18.683], [2.11, 5.935, 18.803], [8.928, 4.301, 24.39], [0.674, 5.877, 20.239], [6.07, 2.552, 22.384], [3.68, 7.802, 24.392], [4.902, 2.517, 18.154], [1.623, 7.781, 20.608], [0.819, 2.55, 22.38], [10.074, 2.55, 23.967], [3.678, 4.302, 24.395], [7.266, 4.399, 20.633], [6.12, 4.3, 24.34], [10.076, 9.55, 23.971], [7.341, 0.602, 20.674], [10.073, 6.05, 23.968], [0.872, 0.802, 24.34], [8.8, 7.797, 18.307], [2.237, 4.302, 22.867], [3.35, 9.552, 22.58], [0.705, 7.048, 15.916], [6.072, 6.051, 22.383], [5.861, 8.51, 16.097], [9.47, 9.246, 19.583], [10.169, 4.011, 19.817], [8.93, 0.803, 24.395], [4.824, 9.552, 23.969], [7.487, 0.801, 22.869], [10.662, 7.438, 17.763], [0.751, 9.753, 20.279], [5.861, 9.435, 20.34], [1.938, 2.764, 15.527], [3.347, 2.552, 22.582], [3.351, 6.05, 22.581], [6.074, 2.513, 20.206], [6.12, 0.803, 24.342], [2.237, 0.801, 22.866], [8.502, 0.529, 18.868], [9.539, 4.39, 17.139], [8.599, 9.552, 22.587], [2.239, 7.801, 22.866], [6.097, 2.219, 15.094], [8.93, 7.799, 24.394], [0.871, 7.803, 24.339], [7.486, 4.301, 22.866], [9.298, 6.306, 19.684], [8.434, 4.48, 18.846], [0.953, 2.568, 20.277], [8.752, 3.672, 14.706], [10.389, 2.876, 15.93], [3.052, 8.038, 12.865], [3.163, 9.582, 14.182], [2.033, 9.585, 18.767], [1.563, 5.297, 15.556], [1.17, 7.524, 13.929], [5.867, 9.728, 17.275], [9.529, 0.976, 14.751], [5.83, 6.154, 20.257], [8.87, 7.581, 10.564], [8.077, 6.051, 10.425], [2.815, 9.57, 15.844], [3.821, 0.23, 16.655], [6.162, 5.392, 14.872], [4.585, 6.341, 18.415], [0.973, 9.492, 15.913], [7.754, 2.07, 13.831], [0.449, 6.707, 12.548], [6.068, 2.449, 16.801], [4.285, 6.752, 13.967], [10.018, 2.492, 11.888], [6.736, 0.805, 17.286], [3.742, 4.242, 14.152], [7.558, 6.226, 17.758], [9.958, 1.217, 17.338], [3.748, 4.544, 16.671], [3.392, 0.838, 18.735], [4.854, 6.679, 16.298], [6.955, 3.918, 17.156], [9.957, 10.422, 16.09], [2.004, 3.18, 12.031], [7.119, 7.839, 20.748]]}, "run_times": ["melt and quench of 2 cells with the learned potential PET-MAD, 64 runs (177 atoms): 4,263 to 6,006 s each on 4 vCPUs (AMD EPYC).", "r²SCAN relaxation, 127 runs (177 atoms): 154 to 1,325 s each on 16 vCPUs (AMD EPYC, Intel Xeon).", "HSE06 single point, 4 runs (177 atoms): 616 to 988 s each on 16 vCPUs (AMD EPYC, Intel Xeon).", "r²SCAN relaxation (177 atoms): 655 s on 16 vCPUs (Intel Xeon)."]}